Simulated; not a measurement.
{"formula": "Ba2CaWO6", "space_group": "I4/m", "property": "point defect", "of": {"defect": "La on Ca's site"}, "method": {"name": "r²SCAN supercell at one k-point, searched from several starting structures in PBEsol, relaxed in VASP, given its energies by single points in our DFT code, corrected for its size, and set against HSE06's band edges", "program": "VASP 6.6.1 for the supercells' structures, with our DFT code for their energies, our DFT code for the band edges and the permittivity, and pydefect 0.10.1 for the correction", "known_error": "Twenty donors' levels were 0.15 eV from measured ones on average, but the seven deeper than 0.1 eV were 0.4 off and the worst 1.4; formation energies were 0.5 eV off for Schottky and Frenkel pairs, nearly all in halides, and a like calculation of neutral oxygen vacancies was 0.8 eV off. All those tests but the oxygen vacancies' had VASP's energies for the supercells, and not our DFT code's. The cells weren't relaxed again in our DFT code, which would usually change the energies only slightly. A capture's relaxation and emission peak are more sensitive to that."}, "notes": ["Charges from +1 to −1 were calculated, in a supercell of 60 atoms whose images lie 10.3 Å apart. There, at one mean-value k-point, away from Γ, VASP relaxed ten defect structures with PBEsol, and then, with r²SCAN, the best at each charge that the defect held. A relaxation stops, often at its first step in the second functional, once it is predicted to gain under 4 meV more in the first or 8 meV in the second, and that gain is counted. One that runs out of steps may have up to 50 meV left. The size correction (after Kumagai and Oba) uses a static permittivity of 24 to 27 by axis.", "Only the nearest neighbours are listed, so longer bonds may be left out. In such a compound of W, HSE06's gap may be too wide as well as too narrow, and the levels' depths err with it. The edges' error also passes into the formation energies of charged states, and of those with a shallow or localised carrier.", "The remaining notes are on the crystal's structure and ground state.", "In a wide-gap oxide of Ti, V, Nb, Ta, Mo or W, the gap in r²SCAN is typically 0 to 15% below the measured edge of absorption, by our tests."], "caution": "Some of these results are doubtful; see the notes after them.", "values": {"host_band_gap_eV": 4.33, "stable_charges": [1, 0], "further_charges_may_be_stable": true, "transition_levels": [{"charges": "+1/0", "above_valence_band_eV": 3.93, "below_conduction_band_eV": 0.4, "kind": "electron localised at the defect"}], "formation_energy_with_fermi_level_at_valence_band_top_eV": {"+1": -3.3, "0": 0.63}, "formation_energy_with_fermi_level_in_mid_gap_eV": -1.13, "growth_for_these_energies": {"favours_the_defect": "most", "chemical_potentials_from_elements_at_0_K_eV": {"La": -3.2, "Ca": -3.12}, "in_equilibrium_with": ["elemental W", "solid Ba₂WO₅ from the Materials Project", "solid La₂O₃ from the Materials Project", "solid Ba₃WO₆ (structure by analogy)"]}, "unpaired_electrons": {"+1": 0, "0": 1}, "capture_of_a_carrier": {"charge_before": 0, "captures": "hole", "zero_phonon_line_eV": 3.93, "relaxation_energy_eV": 0.77, "mean_phonon_energy_meV": 83, "huang_rhys_factor": 9.3, "classical_barrier_to_nonradiative_capture_eV": 3.24, "emission_peak_if_radiative_eV": 3.16, "emission_width_at_300_K_eV": 0.62}}, "structure": {"cell": {"a": 5.928, "c": 8.44}, "sites": [["Ba", "4d", 0, 0.5, 0.25], ["Ca", "2a", 0, 0, 0], ["W", "2b", 0, 0, 0.5], ["O", "4e", 0, 0, 0.2716], ["O", "8h", 0.2442, 0.2998, 0]], "relaxed_in": "r²SCAN", "starting_structure": "a measured one from the Crystallography Open Database"}, "ground_state": {"method": "r²SCAN", "program": "our DFT code", "energy_above_hull_meV_per_atom": 0, "magnetic_order": "none"}, "notes_on_the_results": {"notes": ["Aligned by the mean electrostatic potential, HSE06's valence-band top lies 0.72 eV below r²SCAN's, and its conduction-band bottom 0.35 eV above r²SCAN's, whose gap is 3.25 eV with the supercell's settings. These values leave out spin–orbit coupling, which narrows the ground state's gap by 0.02 eV. Unless it is said below, a deep level stays put while those edges move, so its depth changes by that edge's shift.", "The formation energies and levels are from single points in our DFT code with r²SCAN, at the same k-point, on the structures that VASP relaxed: the perfect cell's and the defect's at a charge of +1, and also as the trapped electron distorts it. The elements' energies are our DFT code's too, as the chemical potentials are. The structures, the spins, the orbitals that decide which states count and the relaxation that follows a capture are VASP's. So are r²SCAN's own gap and band edges above, and the energy by which the perfect crystal traps a carrier, which therefore compares only roughly with the energies here.", "At the level (+1/0) the electron is localised on a single W (one with 6 O neighbours). Its energy is taken from the orbital that it fills, in the distorted cell with that orbital empty, since r²SCAN would spread it out, and moves with the conduction-band bottom from r²SCAN to HSE06. It isn't known whether the defect can turn negative, since no starting structure put a second electron into the first one's distortion.", "At a charge of +1, it has 6 O at 2.32 Å, where Ca had 6 O at 2.29 Å. At a charge of 0 the defect has the localised electron. 70% of its orbital is on one W. The W's 6 bonds to O, of 1.91 to 1.94 Å, lengthen by between 0.00 and 0.07 Å.", "At a charge of 0 the defect can capture a hole from the valence-band top, which frees 3.93 eV. The atoms then move, by 2.3 amu^½ Å in mass-weighted distance, and give 0.77 eV to phonons, so the emission peaks at 3.16 eV. Of that relaxation, 0.33 eV is the correction for the cell's size, mostly for the ions' polarisation beyond it. The motion and its forces are only those within the cell. By the forces that set off that motion, the phonons' mean energy is 83 meV, and so the Huang–Rhys factor is 9.3. That makes the band 0.60 eV wide at half its height in the cold, and 0.62 eV at 300 K. The two states' parabolas cross 3.2 eV up, which is the classical barrier to capture without light. Any error in HSE06's gap passes into these energies. Stiff modes rule the phonons' mean energy, so the Huang–Rhys factor is a lower bound. The hole is taken from its band's edge, though by this method it first traps itself in this crystal, by 0.68 eV, which would lower the zero-phonon line by as much. In our tests in GaN, this method's emission peaks were 0.15 to 0.9 eV too low.", "Where La has a partly filled d or f shell, its levels are less sure, since r²SCAN misplaces such a shell. At a charge of −1 the extra electrons spread widely from each of the search's usual starting structures that settled in PBEsol, whose conduction band lies too low. So four distorted starting structures were relaxed again at a k-point where that band lies 0.09 eV higher. None gave a settled structure with those electrons localised in the gap. A DX centre isn't ruled out.", "By this method an electron also traps itself in the perfect crystal, by 0.20 eV, so no more than the rest of its depth binds it to the defect.", "O₂ is taken as no richer than at 1000 K and 1 bar, and all else is at 0 K. With the Fermi level less than 3.30 eV above the valence-band top its energy is below zero, so it would form until it had pushed the Fermi level back."]}, "run_times": {"this_property": ["Our DFT code, HSE06 single point with band energies (10 atoms, 4×4×4 k-mesh, bands at 1 k-point): 28 s on 16 vCPUs (AMD EPYC).", "Our DFT code, r²SCAN single point with band energies, 2 runs (10 atoms, 5×5×5 k-mesh): 5 s (bands at 4 k-points) and 9 s (bands at 16 k-points) on 4 vCPUs.", "Our DFT code, r²SCAN DFPT Γ-point phonons, permittivity and Born charges with their ground state (10 atoms, 4×4×4 k-mesh, further k-points of its own for the field's response): 15 s on 16 vCPUs (AMD EPYC).", "pydefect, finite-size charge corrections, 17 runs: 2 to 3 s each on 4 vCPUs (AMD EPYC), summing to 37 s.", "Our DFT code, r²SCAN single point, 3 runs (60 atoms, 1 k-point): from 14 s (charged cell) to 34 s on 4 vCPUs (Intel Xeon), summing to 63 s.", "Its runs, timed or not, include those on the perfect crystal, and any on an element, but not those behind its hull of competing phases."]}}